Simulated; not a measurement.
{"step": "Si2Cl6* → 2 SiCl3*", "covered_by": "CH3*, 6 in the cell, or 3.8 a nm²", "face": "PtSi(011)", "about": "Part of a network of reactions for the thermal atomic layer deposition of PtSi on itself. The slab was cut from the crystal at rev-vdW-DF2's lattice (a = 5.657, b = 3.626, c = 5.967 Å), and is 8.2 Å thick, with its lowest 50% of atoms held and Si outermost. In rev-vdW-DF2 it had the lowest surface energy of 37 endings of 9 low-index faces that aren't polar, each in its smallest cell, at chemical potentials midway between those of the film's equilibria with its two neighbouring solids. In rev-vdW-DF2's tests of this slab with Cl, CO and an adatom, a finer k-mesh than the energies' moved an energy of adsorption by up to 0.02 eV (1.4%), and more held layers by 0.11 eV (9.7%), where the percentages are of those energies' mean size.", "method": "Plane-wave PAW DFT in our DFT code. rev-vdW-DF2 made the structures and vibrations, from starts that learned potentials proposed, and r²SCAN+rVV10, optB88-vdW and RPBE are single points on those structures. optB88-vdW is close kin to rev-vdW-DF2, so their agreement shows little. RPBE has no dispersion, so it binds large fragments too weakly, to the slab and to each other. A star marks what is adsorbed. Energies are electronic, with no zero-point energy unless they say so. PET-MAD ran with D3 dispersion. The slab is Pt48Si48, with its lowest 48 atoms held, in a cell of 1.58 nm² by 27.5 Å, with a dipole correction. Its k-mesh is 2×2 shifted for structures and 2×2 shifted for energies, which are extrapolated from a Gaussian smearing of 0.2 eV. Each energy had a search for lower electronic states. rev-vdW-DF2's also tested for a magnet, and the other methods have spin only where it found one. In a bond or a structure the slab's atoms are marked (s) and the layer's (l), and z is from the slab's highest atom under the layer alone. Atoms count as bonded within 1.22 times the sum of their covalent radii plus 0.1 Å, and hollows of different stacking aren't told apart. Wavenumbers are with the slab held still, so by the reduced mass the stretch of a bond to one of its atoms is too low, by up to about half where that atom is much the lighter. The layer is held still too, so the stretch of a heavy atom's bond to one of its light atoms can be several times too low. The layer's copies are spectators, and whatever the equation names is added to them. Every structure has that same count, which stay whole on the slab but are arranged anew, and its energy is taken against the layer alone, as its own search arranged it, which needn't be the lowest way. What is added can squeeze the spectators into the rest of a small cell, which can cost more than on a wide face at this coverage. Only a metal atom that is added, bare or in a complex, may bond to spectators, and not if one of its ligands is their like. Any other bond to one counts as another species, and so as another step. Whether such a layer would form, or last at a process's temperature, isn't tested here. Each reactant and product is at its lowest found, in a cell of its own with the whole layer. But Si2Cl6* was sought by landing the free molecule, so a lower form may lie behind a barrier. A path may pass through such a form, and the values still count from the given one.", "the_layer_alone_in_rev-vdW-DF2": {"copies_by_their_bonds": {"C to 1 Si": 6}}, "search": "The learned potential PET-MAD began 36 scans and 80 guesses with the bonds half made, and refined the lowest. DFT tried 2 of its lowest paths, and a lower one may exist. Moves between sites, of the spectators too, are taken to be faster than the step.", "known_errors": ["Against 15 barriers of small molecules on Ru, Rh, Ir and NiAl, derived from measurements (three are those of functionals that match molecular beams, one of them RPBE), the mean absolute error was 0.41 eV (46% of the mean size) in rev-vdW-DF2, 0.50 (55%) in r²SCAN+rVV10, 0.35 (39%) in optB88-vdW and 0.16 (18%) in RPBE. On average rev-vdW-DF2 put the 7 from the gas 0.56 eV (77%) too low, the 5 splittings on the surface 0.29 eV (31%) too low and the 3 recombinations 0.28 eV (22%) too high. In rev-vdW-DF2, 29 differences between them of over 0.2 eV (0.87 on average) were 58% off, and 86% had the right sign. So rev-vdW-DF2 missed our pass mark (0.2 eV and 25%, with differences under 50% off and 85% right in sign). RPBE met it. Trends between faces are barely tested. No measured case had a halogen, a precursor or a large ligand, or was on Mo or a silicide.", "That check is of clean faces. Among spectators only two values were checked, water's binding among O on Ru and CO's barrier to burning among O on Rh (with 0.44 of a layer, against the measured 0.5), and the mean absolute error was 0.18 eV (20% of the mean size) in rev-vdW-DF2, 0.33 (37%) in r²SCAN+rVV10, 0.18 (21%) in optB88-vdW and 0.27 (30%) in RPBE. These are too few for a pass.", "A lower arrangement may exist. A fragment that is no step's reactant has seldom had such a start.", "Of 161 random states and tops on covered faces, a search twice as long from another seed found one lower by over 0.1 eV for 29 (18%), by 1.12 eV at most, and only a higher one for 25. It found one for 1 of the 2 that had none.", "In 14 random cases with no spin in the narrower cells, VASP's r²SCAN+rVV10 gave the saddles' heights over their two ends within 0.008 eV of this program's on average (1.0% of their mean size), and 0.04 eV at worst."], "outcome": "On the lowest proposed path DFT couldn't converge this step's saddle, so the barrier is only an estimate, which may be too high or too low. The top is no stationary point: DFT relaxed it with its reacting coordinates held where PET-MAD's path was highest, and with springs on any other bond within the adsorbate that was about to part. Its distances from the slab were held too, as a first relaxation slid away from that point or was otherwise unsound. ", "top_above_the_reactants_eV": {"clean": {"rev-vdW-DF2": 0.45, "r²SCAN+rVV10": 0.43, "optB88-vdW": 0.51, "RPBE": 0.94}}, "top_above_the_free_molecule_eV": {"clean": {"rev-vdW-DF2": -0.05, "r²SCAN+rVV10": -0.14, "optB88-vdW": -0.16, "RPBE": 1.29}}, "in_rev-vdW-DF2": {"apart": {"Si2Cl6*": "it lies clear of the slab"}, "at_the_top": {"bonds_to_the_slab_Å": "none, and the nearest contact is 3.01 Å", "own_bonds_Å": {"Cl1–Si2": 2.06, "Si2–Cl3": 2.04, "Si2–Cl4": 2.04, "Si2–Si5": 2.38, "Si5–Cl6": 2.06, "Si5–Cl7": 2.05, "Si5–Cl8": 2.07}, "bader_charge_e": -0.19, "bader_charges_e": {"Cl1": -0.72, "Si2": 2.13, "Cl3": -0.74, "Cl4": -0.73, "Si5": 2.06, "Cl6": -0.72, "Cl7": -0.73, "Cl8": -0.73}, "work_function_eV": {"the_layer_alone": 4.23, "with_it": 4.65}, "wavenumbers_cm-1": "23 24 29 36 45 50 71 84 97 104 128 139 155 170 180 207 224 318 427 514 524 544 573 576", "to_the_nearest_spectators_Å": ["Cl4–H(l) 2.66", "Cl3–H(l) 2.80", "Cl8–H(l) 3.20"], "structure_Å": "Cl1 0.00 0.00 5.17; Si2 0.81 -0.28 3.29; Cl3 -0.78 -0.11 2.02; Cl4 2.14 1.26 3.04; Si5 1.81 -2.43 3.36; Cl6 2.09 -2.84 5.37; Cl7 3.67 -2.84 2.58; Cl8 0.40 -3.81 2.74; H(l) 0.66 3.19 1.96; H(l) -3.34 -1.20 2.26; H(l) -1.37 -6.44 2.27"}}, "notes": ["On the clean face, the reactants are still whole on both sides of the saddle, so it only changes how they're bound.", "Past the top further bonds part, to give SiCl3* + SiCl2* + Cl*, so the path doesn't end at the equation's products.", "In RPBE the reactant lies above the free molecule at this structure, so barriers and rates from that state mean little there."], "run_times": ["a search for a fragment's layers with the learned potential PET-MAD (176 atoms): 6,573 s on 16 vCPUs (AMD EPYC).", "anneals by molecular dynamics, and relaxations with a learned potential, and not DFT (120 atoms): 118 s on one shared H100.", "relaxations with a learned potential, and not DFT (120 atoms): 1 s on one shared H100.", "rev-vdW-DF2 relaxation of a slab in our DFT code, 5 runs (120 atoms): 216 to 435 s each on 16 vCPUs (AMD EPYC, Intel Xeon).", "rev-vdW-DF2 single point on a slab in our DFT code, with a search for lower electronic states, 4 runs (120 to 128 atoms): 54 to 1,012 s each on 16 vCPUs (AMD EPYC, Intel Xeon).", "a search for a fragment's poses with the learned potential PET-MAD (104 atoms): 710 s on 16 vCPUs (AMD EPYC).", "a search for a step's saddles with the learned potential PET-MAD, 2 runs (104 to 128 atoms): 4,074 to 5,175 s each on 16 vCPUs (AMD EPYC, Intel Xeon).", "a search for a fragment's poses among spectators with the learned potential PET-MAD (128 atoms): 508 s on 16 vCPUs (AMD EPYC).", "rev-vdW-DF2 search for a saddle and its ends in our DFT code, with the learned potential PET-MAD choosing the steps (128 atoms): 6,362 s on 16 vCPUs (Intel Xeon).", "r²SCAN+rVV10 single point on a slab in our DFT code, with a search for lower electronic states, 2 runs (120 to 128 atoms): 208 to 304 s each on 16 vCPUs (AMD EPYC, Intel Xeon).", "optB88-vdW single point on a slab in our DFT code, with a search for lower electronic states, 2 runs (120 to 128 atoms): 68 to 77 s each on 16 vCPUs (Intel Xeon).", "RPBE single point on a slab in our DFT code, with a search for lower electronic states, 2 runs (120 to 128 atoms): 38 to 68 s each on 16 vCPUs (AMD EPYC, Intel Xeon).", "rev-vdW-DF2 relaxation of a held top in our DFT code, with the learned potential PET-MAD choosing the steps (128 atoms): 134 s on 16 vCPUs (Intel Xeon).", "rev-vdW-DF2 force constants of an adsorbate by finite differences in our DFT code, 2 runs (128 atoms): 686 to 872 s each on 16 vCPUs (Intel Xeon)."]}